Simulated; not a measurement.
{"formula": "Li2O", "space_group": "Pnma", "property": "Seebeck coefficient against doping and temperature", "of": {"carriers": "electrons"}, "method": {"name": "Boltzmann equation at a constant relaxation time, on HSE06's bands with spin–orbit coupling, as our own script fitted them to its levels and r²SCAN's", "program": "The DFT code and BoltzTraP2 26.3.1"}, "notes": ["BoltzTraP2 interpolated the bands from 199 k-points that symmetry leaves distinct, and misses further points near the edges by about 2 meV.", "Each mass is that of one parabolic band with as many electrons and the same conductivity or Seebeck coefficient.", "The values without an axis are for grains of all orientations side by side.", "While one sign of carrier conducts, the coefficient depends on how the relaxation time changes with energy, and not on its length. The second set of values has scattering in proportion to the density of states, which in doped crystals missed measurements by more, nearly always falling short, and sometimes had the wrong sign.", "The highest power factor is sought among the dopings of 10¹⁷ to 10²¹ per cm³ that give the coefficient the carriers' own sign, and leave the Fermi level within 0.5 eV of the gap.", "Doping only moves the Fermi level in the static crystal's bands, which is crude at 10²¹ per cm³. Phonon drag and polarons are left out, and whether the crystal can be so doped or so heated isn't calculated.", "The remaining notes are on the crystal's structure and ground state.", "The gap in r²SCAN is typically 20 to 30% too narrow, by our tests."], "caution": "Some of these results are doubtful; see the notes after them.", "values": {"net_doping_per_cm3": [1e+18, 1e+19, 1e+20, 1e+21], "seebeck_coefficient_microvolt_per_K": {"300 K": [-461, -267, -101, -25], "600 K": [-552, -355, -171, -49], "900 K": [-606, -409, -218, -73]}, "seebeck_coefficient_with_scattering_by_density_of_states_microvolt_per_K": {"300 K": [-410, -220, -69, -10], "600 K": [-501, -305, -127, -21], "900 K": [-553, -356, -169, -34]}, "seebeck_coefficient_by_axis_microvolt_per_K": {"a": {"300 K": [-461, -267, -101, -24], "600 K": [-552, -355, -170, -48], "900 K": [-605, -408, -217, -70]}, "b": {"300 K": [-461, -267, -101, -25], "600 K": [-552, -355, -171, -49], "900 K": [-606, -409, -218, -72]}, "c": {"300 K": [-461, -267, -101, -26], "600 K": [-552, -356, -171, -51], "900 K": [-607, -410, -219, -75]}}, "conductivity_over_relaxation_time_1e18_per_ohm_m_s": {"300 K": [0.035, 0.35, 3.4, 28], "600 K": [0.034, 0.34, 3.3, 28], "900 K": [0.033, 0.33, 3.2, 27]}, "conductivity_over_relaxation_time_by_axis_1e18_per_ohm_m_s": {"a": {"300 K": [0.032, 0.32, 3.1, 25], "600 K": [0.031, 0.31, 3.0, 25], "900 K": [0.029, 0.29, 2.9, 24]}, "b": {"300 K": [0.035, 0.35, 3.4, 28], "600 K": [0.034, 0.34, 3.3, 28], "900 K": [0.033, 0.33, 3.2, 27]}, "c": {"300 K": [0.039, 0.39, 3.8, 32], "600 K": [0.037, 0.37, 3.6, 31], "900 K": [0.036, 0.36, 3.5, 31]}}, "fermi_level_above_the_conduction_band_bottom_eV": {"300 K": [-0.07, -0.01, 0.09, 0.42], "600 K": [-0.2, -0.08, 0.07, 0.41], "900 K": [-0.35, -0.17, 0.03, 0.4]}, "conductivity_mass_in_electron_masses": {"300 K": [0.8, 0.8, 0.82, 0.99], "600 K": [0.83, 0.83, 0.85, 1.0], "900 K": [0.86, 0.87, 0.88, 1.0]}, "seebeck_mass_in_electron_masses": {"300 K": [0.78, 0.78, 0.79, 0.83], "600 K": [0.79, 0.79, 0.8, 0.83], "900 K": [0.8, 0.8, 0.81, 0.84]}, "highest_power_factor_over_relaxation_time_1e10_W_per_m_K2_s": {"300 K": 3.6, "600 K": 10, "900 K": 18}, "doping_at_that_power_factor_per_cm3": {"300 K": 6e+19, "600 K": 2e+20, "900 K": 3e+20}, "seebeck_coefficient_at_that_power_factor_microvolt_per_K": {"300 K": -131, "600 K": -134, "900 K": -138}, "gap_of_these_bands_eV": 7.49}, "structure": {"cell": {"a": 5.054, "b": 3.089, "c": 5.813}, "sites": [["Li", "4c", 0.011, 0.25, 0.159], ["Li", "4c", 0.141, 0.25, 0.5799], ["O", "4c", 0.2541, 0.25, 0.9005]], "relaxed_in": "r²SCAN", "starting_structure": "a calculated one from the Materials Cloud three-dimensional crystals database, as copied in the data set Massive Atomic Diversity"}, "ground_state": {"method": "r²SCAN", "program": "dft", "energy_above_hull_meV_per_atom": 89, "magnetic_order": "none"}, "notes_on_the_results": {"notes": ["The bands are r²SCAN's, corrected by a fit to HSE06's own levels at 70 k-points. Near the edges the fit misses a point that is left out of it by about 2 meV, on average.", "The bands have a gap of 7.49 eV, against a gap of 6.58 eV in r²SCAN with spin–orbit coupling.", "Within 0.3 eV of their bottom, the conduction bands have minima at Γ (one valley).", "The remaining notes are on the crystal's structure and ground state.", "The crystal lies 89 meV per atom above another structure of this formula, a measured one (COD 4121514) in space group Fm-3m."], "on_the_method": {"known_error": "In our only tests with gaps over 1 eV in r²SCAN, on three oxides and TiCoSb, whose gaps reach 2.2 eV, it fell short of all 14 measured coefficients, typically by a third."}}, "run_times": {"this_property": ["r²SCAN+SOC single point with band energies, 5 runs (12 atoms, 108 k-points): from 5 s (bands at 15 k-points) to 9 s (bands at 111 k-points) on 16 vCPUs, summing to 33 s.", "Gaussian-process model of a hybrid's correction to the bands, 3 runs: 1 to 2 s each on 4 vCPUs (Intel Xeon), summing to 5 s.", "HSE06+SOC single point with band energies, 2 runs (12 atoms, 72 k-points, light settings): 29 s (bands at 28 k-points) and 34 s (bands at 20 k-points) on 16 vCPUs (AMD EPYC).", "BoltzTraP2, band interpolation and Boltzmann transport (12 atoms, 10 bands, 199 irreducible k-points): 13 s on 4 vCPUs (Intel Xeon).", "BoltzTraP2, band interpolation and search for valleys (12 atoms, 10 bands, 199 irreducible k-points): 6 s on 4 vCPUs (Intel Xeon).", "Together these used 27 vCPU-minutes."]}}